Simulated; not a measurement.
{"molecule": "As(SiMe3)Cl2", "what": "The cross section and rate for the ionisation of dichloro(trimethylsilyl)arsine by electrons, with its polarisability, in the gas", "formula": "C3H9AsCl2Si", "ligands": {"SiMe3": "trimethylsilyl"}, "about": "Each species is calculated as one molecule in vacuum, in its lowest form found. Molecules are chosen to fill series, and some have never been made.", "series": ["The ions of M(SiMe3)Cl2, in the gas", "The ions of AsCl2X, in the gas", "The ions of As(SiMe3)X2, in the gas"], "method": {"structure": "The lowest form found of the neutral, a singlet, from starts that the learned potential OrbMol-v2 proposed. It was relaxed in ωB97X-D3(BJ), in PySCF.", "cross_section": "The binary-encounter-Bethe (BEB) model of Kim and Rudd (Phys. Rev. A 50, 3954), a formula with no fitted constant, on the binding and kinetic energies of Hartree–Fock orbitals from PySCF 2.15.1. Those are in def2-TZVP. The level with the largest share (94%) of the orbital that ωB97X-D3(BJ)'s ion lacks is moved to ωB97M-V's vertical ionisation energy, as is any that lies above that, and the others keep Hartree–Fock's energies, which are often too deep. The rates depend strongly on those levels, so they're rougher than the peak. It's the total over all the ions that a collision gives, but leaves out excitation followed by autoionisation. Orbitals of like energies are listed together. Atoms beyond Ne have that basis uncontracted, and SBKJC core potentials, after Huo and Kim (Chem. Phys. Lett. 319, 576). Ionisation from those cores is left out.", "on_G₀W₀'s_levels": "The same sum, on ωB97X-D3(BJ)'s orbitals in that basis, with their binding energies from PySCF's G₀W₀ (density-fitted, by analytic continuation), and with no level moved. Each estimates a band of the photoelectron spectrum, without spin–orbit coupling, though beyond about 20 eV a real band often breaks up into satellites. Levels that DFT puts deeper than 40 eV only keep DFT's energies, and are marked so. A level's make-up is Löwdin's, in the free atoms' orbitals.", "dipole_and_polarisability": "ωB97M-V without its VV10 term, in PySCF, with all electrons in x2c-TZVPPall and diffuse functions. The polarisability is the electronic part alone, from the dipole in small static fields."}, "checks_against_measurements": ["On 13 measured peak cross sections of main-group molecules (etchants, CO2 and halides of Si, Ga, Ge and Sn), BEB on Hartree–Fock's levels is off by a mean of 1.54 Å² (20.6%), and it misses the limits that were set beforehand (20% in values, 50% in their differences, and 85% of those with the right sign). Its mean signed error is -9.8%, and its largest is 3.71 Å². Its differences between related molecules are 38% off, and 10 of the 11 that are clearly not zero have the right sign. On those 13, BEB on G₀W₀'s levels is off by 22.7%, and misses the limits too. On 7 more (alcohols, oxides of nitrogen and C2H2), which are too few to judge, the two are off by 12.5% and 20.6%, or 16.1% and 19.5% with a rough value for SiMe4.", "The rates, and the cross sections away from the peak, aren't checked.", "On 240 measured photoelectron bands up to 20 eV, of 50 small closed-shell molecules with no metal (matched in order), G₀W₀ is off by a mean of 0.24 eV (1.6%) and at most 1.0 eV, which passes the limit of 3% that was set beforehand. On 58 measured first bands of closed shells, many with heavy atoms, G₀W₀ is off by a mean of 0.15 eV (1.3%) and at most 0.5 eV, which passes the limit of 3% that was set beforehand. Radicals' aren't checked.", "On 16 measured polarisabilities (of hydrides, halides, three metallocenes and OsO4), ωB97M-V is off by a mean of 0.31 Å³ (3.6%), which passes the limit of 6% that was set beforehand, as do its trends. It had no case like this one, so this counts as unchecked."], "vertical_ionisation_energy_eV": {"ωB97M-V": 8.75, "PBE0-D3(BJ)": 8.61, "r²SCAN-D4": 8.49, "B2GP-PLYP-D3(BJ)": 8.71, "CCSD(T)": 8.83}, "Hartree–Fock_orbitals_[binding_eV,kinetic_eV,electrons]": [[9.4, 19.9, 2, "moved to the ionisation energy"], [11.7, 23.7, 2], [12.1, 24.5, 2], [12.3, 27.4, 4], [12.6, 24.2, 2], [13.4, 22.0, 2], [13.7, 20.4, 2], [14.5, 22.0, 2], [14.8, 26.5, 2], [15.2, 24.9, 4], [15.8, 23.3, 6], [17.3, 19.3, 2], [21.6, 14.0, 2], [25.5, 33.0, 4], [26.8, 27.9, 2], [29.2, 14.7, 2], [30.2, 12.4, 2], [305.2, 435.9, 6]], "BEB_cross_section_Å²": {"10 eV": 0.301, "12 eV": 0.804, "15 eV": 2.92, "20 eV": 8.11, "30 eV": 15.2, "50 eV": 20.6, "70 eV": 21.5, "100 eV": 20.5, "200 eV": 15.8, "500 eV": 8.99, "1000 eV": 5.38}, "its_peak": {"eV": 68, "Å²": 21.5}, "BEB_rate_coefficient_for_Maxwellian_electrons_m³_per_s": {"kT = 2 eV": {"value": 5.6e-16, "with_the_methods'_highest_and_lowest_ionisation_energies": [5.4e-16, 6.3e-16]}, "kT = 3 eV": {"value": 4.4e-15, "with_the_methods'_highest_and_lowest_ionisation_energies": [4.3e-15, 4.7e-15]}, "kT = 5 eV": {"value": 2.9e-14, "with_the_methods'_highest_and_lowest_ionisation_energies": [2.9e-14, 3e-14]}, "kT = 10 eV": {"value": 1.5e-13, "with_the_methods'_highest_and_lowest_ionisation_energies": [1.5e-13, 1.5e-13]}}, "on_G₀W₀'s_levels": {"G₀W₀_levels_[binding_eV,kinetic_eV,electrons,make-up]": [[9.0, 20.8, 2, "44% As 4p, 29% Cl 3p"], [11.2, 24.8, 4, "76% Cl 3p"], [11.5, 27.4, 4, "50% C 2p, 26% Cl 3p"], [11.7, 25.1, 2, "71% Cl 3p"], [12.4, 22.1, 2, "60% Cl 3p"], [12.8, 20.6, 2, "61% Cl 3p"], [13.8, 24.2, 2, "37% Cl 3p, 30% C 2p"], [13.8, 26.0, 2, "43% C 2p, 28% H 1s"], [14.3, 24.7, 4, "52% C 2p, 31% H 1s"], [14.8, 23.3, 6, "56% C 2p, 31% H 1s"], [15.9, 19.5, 2, "44% C 2p, 22% Si 3s"], [19.2, 14.7, 2, "47% As 4s"], [22.4, 33.9, 4, "52% C 2s, 37% H 1s"], [23.4, 27.7, 2, "47% C 2s, 31% H 1s"], [24.6, 14.8, 2, "90% Cl 3s"], [25.6, 12.1, 2, "71% Cl 3s"], [279.3, 435.5, 6, "99% C 1s", "DFT's"]], "BEB_cross_section_Å²": {"10 eV": 0.232, "12 eV": 1.01, "15 eV": 3.93, "20 eV": 9.92, "30 eV": 17.8, "50 eV": 23.5, "70 eV": 24.1, "100 eV": 22.8, "200 eV": 17.4, "500 eV": 9.83, "1000 eV": 5.86}, "its_peak": {"eV": 66, "Å²": 24.2}, "BEB_rate_coefficient_for_Maxwellian_electrons_m³_per_s": {"kT = 2 eV": 6.6e-16, "kT = 3 eV": 5.4e-15, "kT = 5 eV": 3.5e-14, "kT = 10 eV": 1.8e-13}, "agreement": "Its first level, at 8.96 eV, is 2% above ωB97M-V's vertical ionisation energy. Its peak is 13% above that on Hartree–Fock's levels, and its rate at kT = 3 eV is 23% above theirs."}, "in_ωB97M-V": {"dipole_moment_D": 3.34, "mean_polarisability_Å³": 18.5}, "atoms_in_ωB97X-D3(BJ)_Å": "As 0.000 0.000 0.000; C -3.295 0.183 -0.774; Si -1.760 -0.615 -1.477; C -1.846 -2.479 -1.397; C -1.378 -0.006 -3.193; H -3.190 1.279 -0.753; H -3.500 -0.164 0.251; H -4.172 -0.063 -1.395; H -0.900 -2.928 -1.736; H -2.048 -2.832 -0.373; H -2.653 -2.853 -2.048; H -2.194 -0.288 -3.878; H -1.275 1.088 -3.207; H -0.443 -0.447 -3.567; Cl -0.007 2.098 -0.614; Cl 1.572 -0.780 -1.303", "run_times": ["ωB97X-D3(BJ) relaxations of a neutral species, with its vibrations, and its single points in four functionals and with spin–orbit coupling, and its ions at that structure, its Hartree–Fock orbitals and its dipole in small fields, in PySCF (16 atoms): 634 s on 8 vCPUs (AMD EPYC).", "ωB97X-D3(BJ) single points of a neutral and its cation, with the neutral's Hartree–Fock orbitals and G0W0 levels, in PySCF (16 atoms): 196 s on 8 vCPUs (Intel Xeon)."]}